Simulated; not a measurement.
{"formula": "C16H9ClF3N3O2", "space_group": "Pc", "property": "band gap", "method": {"name": "HSE06, without phonons or spin–orbit coupling, but for the values that name the coupling", "program": "dft", "known_error": ""}, "notes": ["Coordinates of k are in the reciprocal axes of the conventional cell."], "caution": "The crystal's structure or ground state is in some doubt; see the notes after the results.", "structure": {"cell": {"a": 10.622, "b": 5.037, "c": 13.647, "beta": 92.39}, "sites": [["C", "2a", 0, 0.0077, 0], ["C", "2a", 0.0162, 0.0643, 0.0994], ["C", "2a", 0.0653, 0.197, 0.4568], ["C", "2a", 0.0976, 0.0912, 0.6567], ["C", "2a", 0.1476, 0.3496, 0.5146], ["C", "2a", 0.1636, 0.2996, 0.6151], ["C", "2a", 0.2401, 0.4763, 0.6777], ["C", "2a", 0.3451, 0.3586, 0.1559], ["C", "2a", 0.4586, 0.4443, 0.5262], ["C", "2a", 0.5028, 0.2948, 0.8737], ["C", "2a", 0.5298, 0.4933, 0.4368], ["C", "2a", 0.5718, 0.2611, 0.7904], ["C", "2a", 0.6256, 0.3143, 0.4163], ["C", "2a", 0.6689, 0.4362, 0.7721], ["C", "2a", 0.696, 0.3505, 0.3344], ["C", "2a", 0.7464, 0.4011, 0.6841], ["H", "2a", 0.0509, 0.2412, 0.3795], ["H", "2a", 0.1094, 0.0536, 0.7348], ["H", "2a", 0.1961, 0.5132, 0.4811], ["H", "2a", 0.4392, 0.1493, 0.0527], ["H", "2a", 0.4269, 0.1574, 0.8875], ["H", "2a", 0.5491, 0.0992, 0.7409], ["H", "2a", 0.6459, 0.1508, 0.4659], ["H", "2a", 0.7721, 0.215, 0.3196], ["H", "2a", 0.9647, 0.2258, 0.1311], ["O", "2a", 0.2942, 0.2831, 0.3023], ["O", "2a", 0.4444, 0.2209, 0.5601], ["N", "2a", 0.2114, 0.4748, 0.2684], ["N", "2a", 0.3765, 0.2145, 0.2325], ["N", "2a", 0.4096, 0.3361, 0.0699], ["Cl", "2a", 0.8951, 0.1969, 0.9286], ["F", "2a", 0.7156, 0.4196, 0.1132], ["F", "2a", 0.7337, 0.1591, 0.6436], ["F", "2a", 0.8703, 0.4367, 0.7064]], "relaxed_in": "r²SCAN+rVV10", "starting_structure": "a measured one from the Crystallography Open Database"}, "values": {"band_gap_eV": 3.99, "gap_type": "direct", "valence_top_at": "zone-boundary point k = (0.5, 0.5, 0)", "conduction_bottom_at": "zone-boundary point k = (0.5, 0.5, 0)", "least_direct_gap_eV": 3.99, "band_gap_with_spin_orbit_eV": 3.99}, "ground_state": {"method": "r²SCAN+rVV10", "program": "dft", "energy_above_hull_meV_per_atom": 353, "band_gap_eV": 3.21, "magnetic_order": "none"}, "notes_on_the_results": {"notes": ["Spin–orbit coupling doesn't change the gap in r²SCAN on this structure, and so is taken not to change HSE06's.", "The remaining notes are on the crystal's structure and ground state.", "The crystal's relaxation moved far from the starting structure.", "Its volume ends 7% smaller than in the measured structure from which it began. The calculation leaves out thermal and zero-point expansion."]}, "run_times": {"this_property": ["HSE06 single point with band energies (68 atoms, 8 k-points, bands at 4 k-points): 48 s on 32 vCPUs (Intel Xeon).", "r²SCAN single point, 2 runs (68 atoms): 23 s (16 k-points) and 51 s (60 k-points) on 16 vCPUs (Intel Xeon).", "r²SCAN single point with band energies, 3 runs (68 atoms, 16 k-points): from 26 s (bands at 10 k-points) to 60 s (bands at 42 k-points) on 16 vCPUs (Intel Xeon), summing to 2.0 min.", "r²SCAN+SOC single point with band energies (68 atoms, 16 k-points, with a search for the band edges over many further k-points): 7.0 min on 16 vCPUs (Intel Xeon).", "Together these used 3.2 vCPU-hours.", "Of these, the runs added for a study of the band edges with spin–orbit coupling (methods run: r²SCAN, r²SCAN+SOC) used 2.7 vCPU-hours.", "A calculation may also rest on runs that weren't added for it."]}}